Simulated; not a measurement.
{"formula": "CdIn2Te4", "space_group": "I-4", "property": "relaxed structure and ground state", "method": {"name": "PBEsol", "program": "dft", "in_general": "The crystal is relaxed with density functional theory in a plane-wave PAW code, using PBEsol, a GGA functional, with spin. DFT starts from a learned potential's guess (PET-MAD or PET-OMat) where that lies near the starting structure, and from the starting structure too where the guess goes far. A few collinear magnetic orders are tried wherever a moment survives, and the relaxation keeps the starting symmetry unless such an order lowers it. All this is at 0 K, for perfectly ordered crystals, without zero-point energy, spin–orbit coupling, a Hubbard U or long-range dispersion forces.", "caveats": ["Spin–orbit coupling, which is left out, may narrow this gap. In our tests on 257 tellurides, pooled over methods from PBE and r²SCAN to hybrids and G₀W₀, it took 0.2 eV off the gap in the median, and up to 0.6."]}, "values": {"volume_Å3_per_atom": 34.48, "density_g_per_cm3": 5.87, "formation_energy_eV_per_atom": -0.322, "band_gap_eV": 0.8, "least_direct_gap_eV": 0.8, "magnetic_order": "none"}, "structure": {"cell": {"a": 6.234, "c": 12.42}, "sites": [["Cd", "2a", 0, 0, 0], ["In", "2b", 0, 0, 0.5], ["In", "2c", 0, 0.5, 0.25], ["Te", "8g", 0.2201, 0.2774, 0.6391]], "relaxed_in": "PBEsol", "starting_structure": "a measured one from the Crystallography Open Database", "before_relaxation": {"space_group": "I-4", "cell": {"a": 6.205, "c": 12.401}, "sites": [["Cd", "2a", 0, 0, 0], ["In", "2b", 0, 0, 0.5], ["In", "2c", 0, 0.5, 0.25], ["Te", "8g", 0.24, 0.26, 0.63]]}}, "measured": ["Measured at an unlisted temperature: a = 6.205 Å and c = 12.401 Å (Hahn et al., Zeitschrift für anorganische und allgemeine Chemie 279, 241, 1955; COD 1537379). The relaxed volume is 1.1% larger. In the measured cell, the relaxed fractional coordinates put every atom within 0.20 Å of its measured place."], "notes_on_the_results": {"notes": ["Relaxed CdIn₂Te₄: space group I-4, 7 atoms in the primitive cell, 34.48 Å³ per atom, 5.87 g/cm³", "Neighbours: Cd has 4 Te at 2.82 Å [CdTe₄ tetrahedron, angles 104 to 112°]. In1 has 4 Te at 2.80 Å [InTe₄ tetrahedron, angles 104 to 112°]. In2 has 4 Te at 2.82 Å [InTe₄ tetrahedron, angles 104 to 121°]. Te has 2 In at 2.80 and 2.82 Å and 1 Cd at 2.82 Å.", "Formation energy: −0.322 eV per atom, from hcp Cd (space group P6_3/mmc), tetragonal In (space group I4/mmm) and trigonal Te (space group P3_121).", "Magnetism: no moments survive from a start with parallel spins.", "Band gap (PBEsol): 0.80 eV, direct, at Γ. Spin–orbit coupling, which is left out, may narrow this gap. In our tests on 257 tellurides, pooled over methods from PBE and r²SCAN to hybrids and G₀W₀, it took 0.2 eV off the gap in the median, and up to 0.6."]}, "run_times": {"this_calculation": ["PBEsol single point, 3 runs (7 atoms): from 11 s (36 k-points, spin-polarised) to 13 s (6×6×6 k-mesh) on 4 vCPUs (Intel Xeon), summing to 35 s.", "PBEsol relaxation (7 atoms, 75 k-points, 6 steps): 16 s on 4 vCPUs (Intel Xeon).", "PBEsol single point with band energies, 4 runs (7 atoms, 5×5×5 k-mesh): from 11 s (bands at 15 k-points) to 22 s (bands at 80 k-points) on 4 vCPUs (Intel Xeon), summing to 56 s.", "Together these used 7.1 vCPU-minutes."]}}